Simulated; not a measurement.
{"molecule": "OsH3", "what": "How osmium trihydride ionises, takes up an electron and breaks into ions, in the gas", "formula": "H3Os", "about": "Each species is calculated as one molecule in vacuum, in its lowest form found. Molecules are chosen to fill series, and some have never been made.", "series": ["The ions of MH3, in the gas", "The ions of OsX3, in the gas", "The ions of OsHₙ, in the gas", "Ions by the loss of H from MH3, in the gas", "Ions by the loss of X from OsX3, in the gas", "Ions by the loss of H from OsHₙ, in the gas"], "method": {"program": "PySCF 2.15.1, with density fitting. Our own code converges most of its orbitals, by direct minimisation, moves the atoms, and does some of its sums in a faster order.", "structures": "Relaxed in ωB97X-D3(BJ) and def2-TZVP (def2-SVP on C and H past 12 atoms), with core potentials beyond Kr, and with diffuse s and p functions for an anion. Differences of its forces gave the harmonic vibrations. Hirshfeld's charges and spins rest on spherical, spin-restricted Hartree–Fock atoms in their ground configurations, with fractional fillings.", "search": "A neutral's shapes, conformers and spins were searched with the learned potential OrbMol-v2, and then with DFT. Each ion was relaxed in its likely spins, first in def2-SVP, from the neutral's structure, from forms that the potential proposed and, with up to 8 atoms, from stretched and bent ones. It's the lowest form that any start reached, even if its bonds changed. Other isomers weren't searched for, and may lie lower.", "energies": "Differences of single points on those structures, with all electrons and scalar relativity (X2C), in x2c-TZVPPall with diffuse s, p and d functions (on H, x2c-TZVPall with a diffuse s). Each electronic state is the lowest found in ωB97X-D3(BJ), and the other methods start from it. Open shells are unrestricted, and so is a singlet where that was found to lower it. The main method is ωB97M-V, whose VV10 term is added after convergence, and B2GP-PLYP is a double hybrid. Each species has the spin that is lowest in ωB97M-V, unless all three other functionals put another lower. PBE0, and r²SCAN more so, tend to spread a hole or an extra electron too widely, which makes such ions too stable. An anion counts only if it holds its electron, in ωB97M-V and at its own structure, since the energy of one that doesn't depends on the basis.", "CCSD(T)": "On BHandHLYP's determinant of the same state, in x2c-QZVPPall with diffuse s to f functions (on H, x2c-TZVPPall with diffuse s and p). The empty orbitals are cut to the natural ones with fillings over about 10⁻⁴, and MP2 adds the rest. The valence is correlated, with the outer core of groups 1 to 12 and the filled d shell of groups 13 and 14. It isn't extrapolated to a complete basis.", "shared_terms": "Every method's value includes the same spin–orbit shift, from two-component X2C with Boettger's screening, in a split-valence basis, with 30% exact and 70% non-collinear Slater exchange, whose spin part is scaled where a transition metal's spin would otherwise change. In tests that scaling itself lowered a state by up to 0.14 eV (2% of an ionisation energy), and which states had it isn't recorded. The shift can also miss much of a degenerate level's lowering, which matters most in small radicals of heavy metals. Adiabatic values and thresholds are for 0 K, with the same unscaled zero-point energies. Vertical ones have none. An affinity is positive where the anion lies below the neutral."}, "checks_against_measurements": ["On 24 measured vertical ionisation energies of transition metals' compounds (d⁰ and d¹⁰ halides and oxides, metallocenes and two carbonyls), ωB97M-V is off by a mean of 0.22 eV (2.3%), which passes the limit of 5% that was set beforehand, as do its trends. It had no case like this one, so this counts as unchecked.", "On 23 measured adiabatic ionisation energies of transition metals' compounds (small oxides, carbonyls, Cp compounds and three monofluorides), ωB97M-V is off by a mean of 0.22 eV (2.9%), which passes the limit of 5% that was set beforehand, as do its trends. It had no case like this one, so this counts as unchecked.", "On 36 measured adiabatic electron affinities of transition metals' compounds (mostly oxides and carbonyls, with only two halides), ωB97M-V is off by a mean of 0.20 eV (9.8%), which passes the limit of 12% that was set beforehand, as do its trends. It had no case like this one, so this counts as unchecked.", "On 14 measured vertical detachment energies (two thirds of them of metal halides' closed-shell anions), ωB97M-V is off by a mean of 0.13 eV (2.7%), but that is too few to judge. It gave no value for 1 more. Its mean signed error is -2.0%, and its largest is 0.22 eV. Its differences between related molecules are 17% off, and 5 of the 5 that are clearly not zero have the right sign. The other methods' mean errors are PBE0-D3(BJ) 11.1% on 14, r²SCAN-D4 15.0% on 14, B2GP-PLYP-D3(BJ) 5.4% on 14, CCSD(T) 1.2% on 14.", "On 16 measured thresholds of dissociative ionisation (of halomethanes, three hydrides and three carbonyls), ωB97M-V is off by a mean of 0.25 eV (2.1%), which passes the limit of 3% that was set beforehand, as do its trends. It had no case like this one, so this counts as unchecked.", "Vertical affinities and the other thresholds have no check of their own."], "check_of_the_search": "120 of these molecules, of up to 25 atoms, were drawn at random and calculated again from other starts, with twice the search. Of 63 main-group ones, 59 kept their ionisation energies and adiabatic affinity within 0.05 eV (about 0.5% of an ionisation energy), and in 1 a value changed by over 0.2 eV or only one search found the ion. Of 57 with a transition metal, 54 kept their ionisation energies and adiabatic affinity within 0.05 eV (about 0.5% of an ionisation energy), and in none a value changed by over 0.2 eV or only one search found the ion.", "check_in_a_second_code": "Psi4 1.11 repeated ωB97M-V's single points for 56 small molecules drawn at random, from its own first guess and with no search for the electronic state. Of 99 adiabatic ionisation energies and affinities, 88 agree within 0.02 eV (about 0.2% of an ionisation energy, or 1% of an affinity), and 9 differ by over 0.1 eV. In 8 of those Psi4's total energies are the higher, as they would be if it stopped in a higher state. The median difference is 0.3 meV. ", "doubts": ["Some of these results are doubtful; see the notes after them."], "ionisation": {"vertical_ionisation_energy": {"eV": {"ωB97M-V": 8.69, "PBE0-D3(BJ)": 8.66, "r²SCAN-D4": 8.71, "B2GP-PLYP-D3(BJ)": 8.7, "CCSD(T)": 8.68}, "agreement": "They agree on its sign, and span 0.05 eV (1% of ωB97M-V's).", "of_which_eV": {"spin–orbit": 0.06}}, "adiabatic_ionisation_energy": {"eV": {"ωB97M-V": 8.44, "PBE0-D3(BJ)": 8.42, "r²SCAN-D4": 8.54, "B2GP-PLYP-D3(BJ)": 8.43, "CCSD(T)": 8.41}, "agreement": "They agree on its sign, and span 0.13 eV (2% of ωB97M-V's).", "of_which_eV": {"zero-point": -0.05, "spin–orbit": 0.14}}, "the_ion's_relaxation_from_the_neutral's_structure_in_ωB97M-V_eV": -0.28, "the_orbital_that_is_emptied_in_ωB97M-V": {"percent_on": {"Os 5d": 100}, "rms_radius_Å": 1.1, "without_that_electron_it_is_a": "triplet"}}, "attachment": {"vertical_electron_affinity": {"eV": {"ωB97M-V": 0.76, "PBE0-D3(BJ)": 0.75, "r²SCAN-D4": 0.79, "B2GP-PLYP-D3(BJ)": 0.87, "CCSD(T)": 0.95}, "agreement": "They agree on its sign, and span 0.20 eV (26% of ωB97M-V's).", "of_which_eV": {"spin–orbit": -0.08}}, "adiabatic_electron_affinity": {"eV": {"ωB97M-V": 1.19, "PBE0-D3(BJ)": 1.07, "r²SCAN-D4": 1.05, "B2GP-PLYP-D3(BJ)": 1.12, "CCSD(T)": 1.18}, "agreement": "They agree on its sign, and span 0.14 eV (12% of ωB97M-V's).", "of_which_eV": {"zero-point": 0.15, "spin–orbit": 0.07}}, "anion's_vertical_detachment_energy": {"eV": {"ωB97M-V": 1.96, "PBE0-D3(BJ)": 1.81, "r²SCAN-D4": 1.86, "B2GP-PLYP-D3(BJ)": 1.99, "CCSD(T)": 2.01}, "agreement": "They agree on its sign, and span 0.20 eV (10% of ωB97M-V's).", "of_which_eV": {"spin–orbit": 0.07}}, "the_ion's_relaxation_from_the_neutral's_structure_in_ωB97M-V_eV": -0.14, "the_extra_electron's_orbital_in_the_relaxed_anion_in_ωB97M-V": {"percent_on": {"Os 5d": 59, "Os 6s": 33, "H 1s": 5}, "rms_radius_Å": 1.6, "without_that_electron_it_is_a": "quartet"}}, "breaking": {"a_threshold_is": "The least energy that an electron has to bring, for two parts at rest in their lowest forms. An ion can appear later than that, since no barrier or rate of breaking is calculated, and attachment happens only at the molecule's resonances, which aren't calculated either. A negative threshold means that the step gives out energy. To break a bond into neutrals or an ion pair, an electron usually has to excite the molecule first, which can take several eV more than the energy given. Only the breaks that are listed were calculated, and another, such as one within a ligand or the loss of H2 or HX, may need less.", "breaks": [{"parts": [{"species": "OsH2", "name": "osmium dihydride", "spins": {"OsH2": "triplet", "OsH2⁺": "quartet", "OsH2⁻": "quartet"}, "in_ωB97M-V_eV": {"adiabatic ionisation energy": 8.33, "adiabatic electron affinity": 1.44}}, {"species": "H", "name": "hydrogen atom", "spins": {"H": "doublet", "H⁺": "singlet", "H⁻": "singlet"}, "in_ωB97M-V_eV": {"adiabatic ionisation energy": 13.45, "adiabatic electron affinity": 0.76}}], "thresholds": [{"bond dissociation energy at 0 K": "OsH3 → OsH2 + H", "eV": {"ωB97M-V": 2.97, "PBE0-D3(BJ)": 2.91, "r²SCAN-D4": 3.04, "B2GP-PLYP-D3(BJ)": 2.93, "CCSD(T)": 2.99}, "agreement": "They agree on its sign, and span 0.13 eV (4% of ωB97M-V's).", "of_which_eV": {"zero-point": -0.23, "spin–orbit": -0.04}}, {"dissociative ionisation": "e⁻ + OsH3 → OsH2⁺ + H + 2 e⁻", "eV": {"ωB97M-V": 11.3, "PBE0-D3(BJ)": 11.25, "r²SCAN-D4": 11.52, "B2GP-PLYP-D3(BJ)": 11.26, "CCSD(T)": 11.29}, "agreement": "They agree on its sign, and span 0.27 eV (2% of ωB97M-V's).", "of_which_eV": {"zero-point": -0.23, "spin–orbit": 0.12}, "dissociation_energy_of_OsH3⁺_into_these_in_ωB97M-V_eV": 2.86}, {"dissociative ionisation": "e⁻ + OsH3 → OsH2 + H⁺ + 2 e⁻", "eV": {"ωB97M-V": 16.42, "PBE0-D3(BJ)": 16.55, "r²SCAN-D4": 16.65, "B2GP-PLYP-D3(BJ)": 16.51, "CCSD(T)": 16.59}, "agreement": "They agree on its sign, and span 0.23 eV (1% of ωB97M-V's).", "of_which_eV": {"zero-point": -0.23, "spin–orbit": -0.04}, "dissociation_energy_of_OsH3⁺_into_these_in_ωB97M-V_eV": 7.98}, {"dissociative attachment": "e⁻ + OsH3 → OsH2⁻ + H", "eV": {"ωB97M-V": 1.52, "PBE0-D3(BJ)": 1.67, "r²SCAN-D4": 1.83, "B2GP-PLYP-D3(BJ)": 1.59, "CCSD(T)": 1.56}, "agreement": "They agree on its sign, and span 0.31 eV (20% of ωB97M-V's).", "of_which_eV": {"zero-point": -0.33, "spin–orbit": -0.1}, "dissociation_energy_of_OsH3⁻_into_these_in_ωB97M-V_eV": 2.71}, {"dissociative attachment": "e⁻ + OsH3 → OsH2 + H⁻", "eV": {"ωB97M-V": 2.2, "PBE0-D3(BJ)": 2.33, "r²SCAN-D4": 2.36, "B2GP-PLYP-D3(BJ)": 2.42, "CCSD(T)": 2.27}, "agreement": "They agree on its sign, and span 0.22 eV (10% of ωB97M-V's).", "of_which_eV": {"zero-point": -0.23, "spin–orbit": -0.04}, "dissociation_energy_of_OsH3⁻_into_these_in_ωB97M-V_eV": 3.39}, {"ion pair": "e⁻ + OsH3 → OsH2⁺ + H⁻ + e⁻", "eV": {"ωB97M-V": 10.53, "PBE0-D3(BJ)": 10.66, "r²SCAN-D4": 10.84, "B2GP-PLYP-D3(BJ)": 10.75, "CCSD(T)": 10.57}, "agreement": "They agree on its sign, and span 0.31 eV (3% of ωB97M-V's).", "of_which_eV": {"zero-point": -0.23, "spin–orbit": 0.12}}]}], "notes": ["In ωB97M-V the lowest dissociative ionisation here is e⁻ + OsH3 → OsH2⁺ + H + 2 e⁻, at 11.30 eV. It's the lowest in the other methods too.", "In ωB97M-V the lowest dissociative attachment here is e⁻ + OsH3 → OsH2⁻ + H, at 1.52 eV. It's the lowest in the other methods too."]}, "structures": [{"species": "OsH3", "spin": "doublet", "⟨S²⟩_in_ωB97M-V": 0.75, "spins_relaxed": ["doublet", "quartet", "sextet"], "starts_relaxed": {"by the learned potential": 38, "by DFT": 16}, "in_ωB97X-D3(BJ)": {"parts": [{"part": "Os", "count": 1, "Hirshfeld_charge_e": 0.19, "Hirshfeld_spin": 1.0}, {"part": "H", "count": 3, "distances_Å": {"Os–H": 1.587}, "Hirshfeld_charge_e": -0.06, "Hirshfeld_spin": 0.0}], "angles_degrees": {"H–Os–H": [104]}, "zero_point_energy_eV": 0.556, "harmonic_wavenumbers_cm⁻¹": "692 711 712 2268 2268 2313", "atoms_Å": "Os 0.000 0.000 0.000; H 0.276 -1.514 -0.388; H -1.492 0.252 -0.476; H 0.876 0.827 -1.033"}}, {"species": "OsH3⁺", "spin": "triplet", "⟨S²⟩_in_ωB97M-V": 2.01, "spins_relaxed": ["singlet", "triplet", "quintet"], "electronic_energies_of_other_low_spins_over_this_one_eV": {"singlet": {"ωB97M-V": 0.32, "PBE0-D3(BJ)": 0.37, "r²SCAN-D4": 0.3, "B2GP-PLYP-D3(BJ)": 0.36, "note": "This is a mixture of spins (⟨S²⟩ is 0.94 in ωB97M-V), so the pure singlet's gap may differ much. It's probably about twice as large."}}, "starts_relaxed": {"by the learned potential": 40, "by DFT": 16}, "in_ωB97X-D3(BJ)": {"parts": [{"part": "Os", "count": 1, "Hirshfeld_charge_e": 0.79, "Hirshfeld_spin": 1.99}, {"part": "H", "count": 1, "distances_Å": {"Os–H": 1.572}, "Hirshfeld_charge_e": 0.04, "Hirshfeld_spin": 0.01}, {"part": "H", "count": 2, "distances_Å": {"Os–H": 1.581}, "Hirshfeld_charge_e": 0.08, "Hirshfeld_spin": 0.0}], "angles_degrees": {"H–Os–H": [46, 87]}, "zero_point_energy_eV": 0.507, "harmonic_wavenumbers_cm⁻¹": "187 211 725 2321 2356 2370", "atoms_Å": "Os 0.000 0.000 0.000; H 0.135 -1.360 -0.776; H -1.022 0.455 -1.117; H 0.142 0.718 -1.402"}}, {"species": "OsH3⁻", "spin": "triplet", "⟨S²⟩_in_ωB97M-V": 2.02, "spins_relaxed": ["singlet", "triplet", "quintet"], "electronic_energies_of_other_low_spins_over_this_one_eV": {"singlet": {"ωB97M-V": 0.11, "PBE0-D3(BJ)": 0.02, "r²SCAN-D4": -0.03, "B2GP-PLYP-D3(BJ)": -0.03}, "quintet": {"ωB97M-V": 0.34, "PBE0-D3(BJ)": 0.33, "r²SCAN-D4": 0.31, "B2GP-PLYP-D3(BJ)": 0.47}}, "starts_relaxed": {"by the learned potential": 54, "by DFT": 22}, "in_ωB97X-D3(BJ)": {"parts": [{"part": "Os", "count": 1, "Hirshfeld_charge_e": -0.44, "Hirshfeld_spin": 1.96}, {"part": "H", "count": 1, "distances_Å": {"Os–H": 1.645}, "Hirshfeld_charge_e": -0.15, "Hirshfeld_spin": 0.01}, {"part": "H", "count": 1, "distances_Å": {"Os–H": 1.793}, "Hirshfeld_charge_e": -0.26, "Hirshfeld_spin": 0.02}, {"part": "H", "count": 1, "distances_Å": {"Os–H": 1.635}, "Hirshfeld_charge_e": -0.15, "Hirshfeld_spin": 0.01}], "angles_degrees": {"H–Os–H": [72, 143, 146]}, "zero_point_energy_eV": 0.408, "harmonic_wavenumbers_cm⁻¹": "72 137 779 1565 1944 2081", "atoms_Å": "Os 0.000 0.000 0.000; H 1.055 -1.242 -0.226; H -1.699 0.548 -0.173; H 1.500 0.520 0.392"}}], "notes_on_the_results": {"doubts": ["The methods disagree on the spin of OsH3⁻: the singlet is lower in r²SCAN-D4 and B2GP-PLYP-D3(BJ), by up to 0.03 eV. The relaxed OsH3⁻ is taken as the triplet in every method.", "The methods disagree on the spin of OsH3⁻: in CCSD(T) the singlet, at the neutral's structure, is 0.06 eV below the relaxed triplet that is given, in electronic energy."]}, "run_times": ["search over shapes, conformers and spins, with the learned potential OrbMol-v2, 2 runs (3 to 4 atoms): 14 to 21 s each on 4 vCPUs (AMD EPYC).", "ωB97X-D3(BJ) relaxations of a neutral species, with its vibrations, and its single points in four functionals and with spin–orbit coupling, and its ions at that structure, its Hartree–Fock orbitals and its dipole in small fields, in PySCF, 3 runs (1 to 4 atoms): 6 to 361 s each on 4 vCPUs (AMD EPYC).", "CCSD(T) in a quadruple-zeta basis, in PySCF, 9 runs (1 to 4 atoms): 4 to 166 s each on 4 vCPUs (AMD EPYC).", "search over the ions' shapes, conformers and spins, with the learned potential OrbMol-v2, 2 runs (3 to 4 atoms): 24 to 36 s each on 4 vCPUs (AMD EPYC).", "ωB97X-D3(BJ) relaxations of a cation, with its vibrations, and its single points in four functionals and with spin–orbit coupling, in PySCF, 3 runs (1 to 4 atoms): 4 to 350 s each on 4 vCPUs (AMD EPYC).", "ωB97X-D3(BJ) relaxations of an anion, with its vibrations, and its single points in four functionals and with spin–orbit coupling, in PySCF, 3 runs (1 to 4 atoms): 4 to 331 s each on 4 vCPUs (AMD EPYC)."]}